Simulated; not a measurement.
{"formula": "HfV4Mn5", "space_group": "P4/mmm", "property": "orbital make-up of the electronic states", "method": {"name": "r²SCAN, with Löwdin's projections of the states", "program": "our DFT code", "known_error": "In our tests on 61 crystals, our DFT code and VASP agreed within 0.05 eV on a centre and 1 point on a share nine times in ten, but another choice of orbitals often changes a share by 10 to 60% of itself, and typically moves a centre by 0.1 eV, or by 0.3 for an early metal's d and 0.7 for a metal's p."}, "notes": ["Our DFT code projects the states on free atoms' orbitals, made orthogonal by Löwdin's method, and our own script averages over energy, so counts and shares are approximate.", "A shell's centre is the mean energy of the middle 80% of its filled states, over all its element's atoms, and its marks are the means around their 10% and 90% points. Its count includes its share of the bonds, so a formally empty shell has one too.", "Energies are from the Fermi level, and states are counted down to −12 eV, or −17 for Hf 5d and V 3d. A shell may have gaps between its marks, so its centre is a mean and needn't be a level. Weight in a distant band can pull a mark far out, and the centre too.", "Densities of states are of both spins, and are converged to about 5%, except beside narrow peaks and in dips. Those at the Fermi level are averaged over about 0.1 eV, so beside a steep edge they take in its tail.", "The rest of the states lies in shells that aren't named, such as most elements' outer s, or in no orbital, as between the atoms. Most metals' empty p shells aren't projected on, so their neighbours' counts and shares take in part of that weight.", "These states are calculated without spin–orbit coupling, which would split Hf 5d.", "The remaining notes are on the crystal's structure and ground state.", "r²SCAN can give a metal moments that are too large, or that the real one lacks, and can choose the wrong order.", "r²SCAN's large moments on V or Mn made several metals' volumes over 5% too large in our tests."], "values": {"filled_shells": {"Hf 5d": {"electrons_per_atom": 3.3, "centre_eV": -1.99, "lower_mark_eV": -4.0, "upper_mark_eV": -0.4}, "V 3d": {"electrons_per_atom": 3.9, "centre_eV": -1.81, "lower_mark_eV": -3.5, "upper_mark_eV": -0.5}, "Mn 3d": {"electrons_per_atom": 5.8, "centre_eV": -2.45, "lower_mark_eV": -3.7, "upper_mark_eV": -1.0}}, "states_at_the_fermi_level_per_eV_per_atom": 0.64, "mean_states_per_eV_per_atom_in_ranges_from_the_fermi_level": {"−1.5 to 0 eV": 1.04, "−0.3 to 0 eV": 0.64, "0 to 0.3 eV": 0.45, "0 to 1.5 eV": 0.66}, "shares_at_the_fermi_level_percent": {"V 3d": 40, "Mn 3d": 29, "Hf 5d": 10, "the rest": 21}, "states_at_the_fermi_level_per_eV_per_atom_of_its_element": {"Hf 5d": 0.65, "V 3d": 0.65, "Mn 3d": 0.37}}, "structure": {"cell": {"a": 3.015, "c": 15.697}, "sites": [["Hf", "1a", 0, 0, 0], ["V", "2g", 0, 0, 0.2135], ["V", "2g", 0, 0, 0.4049], ["Mn", "1d", 0.5, 0.5, 0.5], ["Mn", "2h", 0.5, 0.5, 0.1248], ["Mn", "2h", 0.5, 0.5, 0.3111]], "relaxed_in": "r²SCAN", "starting_structure": "a calculated one from the Alexandria database"}, "ground_state": {"method": "r²SCAN", "program": "our DFT code", "energy_above_hull_meV_per_atom": 28, "magnetic_order": "ferrimagnetic"}, "notes_on_the_results": {"notes": ["Within 1.5 eV of the Fermi level the density of states, per eV and atom and averaged over about 0.1 eV, is highest (1.62) at the upper end of that range. Within 1.5 eV of the Fermi level it is lowest (0.38) at +0.25 eV."]}, "run_times": {"this_property": ["Our DFT code, r²SCAN single point with density of states (10 atoms, 432 k-points, 2,420-point k-mesh for the density of states, spin-polarised): 53 s on 16 vCPUs (Intel Xeon)."]}}